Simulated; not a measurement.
{"material": "amorphous In₆₁Si₂₅Ga₁₄ oxide", "family": "amorphous oxide semiconductors", "design": {"base": "In", "second": "Ga", "second_percent": 14, "third": "Si", "third_percent": 25, "fourth": null, "fourth_percent": 0}, "nominal_atomic_percent": {"Ga": 5.33, "In": 23.24, "O": 61.9, "Si": 9.52}, "method": "One cell of this glass, which learned potentials quenched from the melt and DFT then relaxed. One cell's values scatter about the glass's. Springs kept the hot anions from pairing. So fast a quench leaves more disorder than a real glass has, and the composition may really crystallise or unmix. VASP then calculated the cells in r²SCAN+rVV10 at one k-point, without spin. A cell counts as relaxed if no force is over 0.15 eV/Å. A learned potential proposes how the ions follow a strain or a field, and directions in which it slides are pinned. That can leave one cell's modulus a fifth too high. The moduli are Voigt's averages, an upper bound. Neighbours are counted within 1.32 times the cation's usual distance to its three nearest anions, and their means are over the cations. The mean bond length averages each kind of bond's median. The formation energy is from the elements' crystals and molecules, whose runs had their own cutoff and k-meshes, with no correction. The electrons' responses are plain r²SCAN's. The spectrum is of independent electrons on a finer mesh, with the empty bands raised by HSE06's shift. Tauc's line is fitted where α is 30,000 to 200,000 per cm, and no gap is given where it ends well below the cells' lowest transitions. The index is at 633 nm, from ε∞ in a finite field, with that spectrum's dispersion.", "check_against_measurements": {"summary": "Against measurements on dense films and bulk glasses of oxides and oxynitrides, this method's mean error, and its root-mean-square error in a change, were: density 1% low and 5% (45 cases); Young's modulus 18% low and 21% (29 cases); index 1% high and 3% (34 cases); dielectric constant κ 3% low and 37% (76 cases); Tauc gap 13% low and 23% (31 cases, and 1 with no value). Over amorphous materials of all sorts, they were 1% high and 2% for 50 bond lengths, and 1% high and 13% for 53 coordination numbers. No formation energy or thermal conductivity was compared.", "properties": {"density": {"bar": "met", "least_change_taken_as_resolved": "12%"}, "Young's modulus": {"bar": "missed, with an error in a change of 21% (23% among films), against a bar of 11% and 64% for predicting no change", "least_change_taken_as_resolved": "26%"}, "refractive index": {"bar": "missed, with an error in a change of 4.1% among films, against a bar of 3.5% and 19% for predicting no change", "least_change_taken_as_resolved": "7%"}, "dielectric constant κ": {"bar": "missed, with an error in a change of 37% (45% among films), against a bar of 15% and 90% for predicting no change", "least_change_taken_as_resolved": "57%"}, "mean bond length": {"bar": "missed, with an error in a change of 2.7% among films, against a bar of 2% and 22% for predicting no change", "least_change_taken_as_resolved": "4%"}, "mean coordination number": {"bar": "missed, with an error in a change of 13% (15% among films), against a bar of 10% and 69% for predicting no change", "least_change_taken_as_resolved": "17%"}}}, "atoms_in_the_cell": {"Ga": 6, "In": 24, "O": 63, "Si": 9}, "density_g_per_cm3": 5.666, "youngs_modulus_gpa": 105.927, "mean_coordination": 5.154, "mean_bond_length_angstrom": 2.035, "formation_energy_ev_per_atom": -2.12, "bulk_modulus_gpa": 104.184, "shear_modulus_gpa": 39.806, "failures": [], "structure_from_the_learned_potential": {"cubic_cell_side_angstrom": 10.934, "positions_angstrom": {"Ga": [[8.234, 4.997, 7.784], [6.173, 3.894, 5.404], [8.361, 7.128, 10.299], [5.947, 0.942, 9.521], [0.126, 3.311, 7.378], [5.733, 8.866, 10.929]], "In": [[2.175, 9.035, 8.895], [5.813, 7.865, 5.042], [2.627, 4.107, 5.741], [4.746, 1.644, 3.869], [0.13, 10.069, 0.658], [0.164, 6.192, 0.922], [9.434, 1.832, 9.067], [0.4, 7.189, 5.495], [9.088, 8.501, 2.9], [0.254, 6.575, 8.718], [4.795, 3.61, 8.229], [8.613, 8.261, 6.781], [0.092, 4.014, 3.794], [7.476, 2.504, 2.985], [6.386, 6.135, 1.94], [10.624, 0.633, 3.928], [7.293, 0.522, 6.356], [2.932, 9.672, 5.455], [3.33, 10.509, 0.695], [4.476, 3.086, 0.584], [3.571, 5.207, 2.849], [8.578, 9.948, 9.622], [10.323, 2.556, 0.937], [3.173, 6.735, 10.824]], "O": [[3.975, 8.693, 10.412], [6.619, 2.067, 5.104], [2.646, 7.004, 1.991], [0.766, 10.663, 5.642], [1.918, 5.043, 3.972], [7.986, 8.135, 8.801], [9.498, 6.309, 7.395], [4.028, 7.843, 6.283], [9.478, 2.243, 2.952], [5.222, 6.304, 3.631], [10.623, 4.404, 1.838], [0.968, 1.225, 1.371], [6.624, 4.197, 7.144], [9.919, 5.56, 4.756], [1.826, 9.507, 1.924], [3.287, 3.525, 9.731], [0.15, 7.512, 2.524], [2.78, 3.253, 1.874], [1.17, 7.642, 10.385], [9.726, 10.041, 7.675], [4.165, 5.197, 7.017], [0.818, 8.174, 7.475], [7.295, 4.463, 1.138], [1.151, 4.546, 8.375], [3.303, 0.807, 2.535], [9.299, 3.495, 7.795], [9.825, 6.014, 10.269], [6.107, 3.108, 9.951], [0.525, 2.831, 10.091], [6.931, 9.43, 6.203], [4.535, 1.1, 10.737], [4.445, 3.661, 4.718], [7.626, 0.904, 8.443], [6.986, 8.74, 3.238], [6.749, 7.389, 0.319], [9.995, 10.287, 2.508], [5.118, 1.321, 7.832], [1.718, 10.47, 10.268], [0.642, 3.473, 5.725], [9.343, 0.727, 5.669], [4.698, 9.467, 4.154], [4.532, 5.343, 0.91], [1.252, 2.077, 3.738], [9.723, 8.379, 4.994], [8.307, 6.508, 2.898], [9.712, 0.477, 10.608], [3.036, 2.537, 7.209], [1.732, 5.132, 10.879], [3.825, 0.701, 5.488], [1.876, 8.28, 4.312], [7.507, 5.268, 9.504], [1.954, 6.105, 6.366], [8.628, 2.945, 10.627], [7.542, 4.398, 4.232], [0.06, 1.402, 7.679], [3.123, 7.003, 8.644], [9.288, 8.635, 0.353], [5.097, 9.584, 1.591], [6.381, 0.416, 3.155], [5.579, 2.89, 2.372], [3.006, 10.526, 7.519], [6.586, 10.266, 10.18], [7.502, 6.642, 5.539]], "Si": [[1.688, 3.911, 9.821], [8.362, 5.833, 4.383], [2.077, 1.865, 2.357], [7.415, 4.013, 10.548], [3.656, 1.035, 7.083], [1.686, 8.107, 2.696], [10.523, 0.147, 6.703], [5.826, 9.849, 3.015], [3.33, 6.602, 7.1]]}}, "structure_relaxed_by_dft": {"cubic_cell_side_angstrom": 10.913, "positions_angstrom": {"Ga": [[8.232, 4.992, 7.754], [6.147, 3.904, 5.373], [8.329, 7.085, 10.265], [5.942, 0.964, 9.507], [0.166, 3.277, 7.394], [5.718, 8.851, 10.894]], "In": [[2.179, 9.036, 8.89], [5.787, 7.85, 5.05], [2.595, 4.102, 5.723], [4.736, 1.633, 3.87], [0.127, 10.012, 0.64], [0.138, 6.184, 0.917], [9.404, 1.813, 9.033], [0.395, 7.166, 5.47], [9.065, 8.488, 2.884], [0.281, 6.571, 8.691], [4.804, 3.61, 8.202], [8.592, 8.239, 6.763], [0.063, 3.991, 3.788], [7.47, 2.503, 2.962], [6.37, 6.124, 1.951], [10.619, 0.625, 3.908], [7.278, 0.518, 6.317], [2.915, 9.654, 5.465], [3.316, 10.499, 0.699], [4.473, 3.087, 0.587], [3.557, 5.19, 2.864], [8.551, 9.915, 9.603], [10.319, 2.547, 0.92], [3.173, 6.731, 10.817]], "O": [[3.954, 8.693, 10.365], [6.599, 2.068, 5.092], [2.67, 7.002, 1.996], [0.785, 10.632, 5.627], [1.877, 5.051, 3.957], [7.936, 8.113, 8.775], [9.501, 6.313, 7.372], [4.017, 7.848, 6.308], [9.47, 2.236, 2.951], [5.212, 6.279, 3.659], [10.602, 4.392, 1.825], [0.963, 1.218, 1.388], [6.618, 4.195, 7.119], [9.899, 5.554, 4.744], [1.821, 9.494, 1.923], [3.316, 3.556, 9.713], [0.154, 7.498, 2.526], [2.773, 3.252, 1.871], [1.145, 7.663, 10.384], [9.705, 9.994, 7.661], [4.169, 5.19, 6.994], [0.856, 8.178, 7.444], [7.292, 4.454, 1.144], [1.173, 4.555, 8.36], [3.302, 0.801, 2.54], [9.301, 3.492, 7.786], [9.807, 5.98, 10.22], [6.115, 3.084, 9.938], [0.561, 2.82, 10.063], [6.908, 9.407, 6.184], [4.516, 1.105, 10.72], [4.409, 3.66, 4.695], [7.603, 0.898, 8.408], [6.965, 8.705, 3.226], [6.713, 7.357, 0.311], [9.977, 10.265, 2.488], [5.094, 1.357, 7.821], [1.71, 10.485, 10.248], [0.613, 3.469, 5.718], [9.332, 0.701, 5.651], [4.68, 9.454, 4.151], [4.533, 5.33, 0.927], [1.269, 2.075, 3.755], [9.701, 8.373, 4.973], [8.298, 6.495, 2.877], [9.696, 0.462, 10.58], [2.984, 2.543, 7.203], [1.731, 5.142, 10.868], [3.806, 0.709, 5.486], [1.877, 8.263, 4.312], [7.476, 5.257, 9.479], [1.951, 6.095, 6.35], [8.632, 2.941, 10.6], [7.529, 4.387, 4.201], [0.068, 1.368, 7.671], [3.085, 6.95, 8.653], [9.254, 8.589, 0.361], [5.074, 9.554, 1.585], [6.38, 0.409, 3.138], [5.567, 2.877, 2.367], [3.01, 10.51, 7.525], [6.581, 10.268, 10.183], [7.484, 6.62, 5.53]], "Si": [[1.711, 3.921, 9.804], [8.345, 5.821, 4.366], [2.078, 1.864, 2.364], [7.411, 4.002, 10.531], [3.629, 1.05, 7.082], [1.691, 8.093, 2.697], [10.511, 0.119, 6.689], [5.809, 9.823, 3.006], [3.322, 6.588, 7.101]]}}, "run_times": ["melt and quench on the learned potential PET-MAD-S 1.6 (with VASP's single points, to correct its pressure), 6 runs (97 to 102 atoms): 2,934 to 8,648 s each on 16 vCPUs (AMD EPYC).", "r²SCAN+rVV10 relaxation in VASP, 6 runs (97 to 102 atoms): 3,279 to 13,604 s each on 16 vCPUs (AMD EPYC, Intel Xeon).", "r²SCAN response to a field in VASP, 4 runs (97 to 102 atoms): 1,081 to 4,396 s each on 16 vCPUs (AMD EPYC, Intel Xeon).", "r²SCAN+rVV10 force constants in VASP, 4 runs (97 to 102 atoms): 1,200 to 2,491 s each on 16 vCPUs (AMD EPYC).", "r²SCAN+rVV10 elastic constants in VASP, 6 runs (97 to 102 atoms): 2,527 to 3,562 s each on 16 vCPUs (AMD EPYC).", "HSE06 levels in VASP, 4 runs (97 to 102 atoms): 220 to 355 s each on 16 vCPUs (AMD EPYC).", "r²SCAN optical spectrum in VASP, 4 runs (97 to 102 atoms): 1,309 to 2,000 s each on 16 vCPUs (AMD EPYC)."]}